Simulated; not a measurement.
{"formula": "PtSe", "space_group": "P4_2/mmc", "property": "lattice thermal conductivity", "of": {"temperature_K": 600}, "method": {"name": "the phonons' Boltzmann equation with three-phonon, four-phonon and isotope scattering, and wave-like tunnelling between branches, on forces from r²SCAN", "program": "The DFT code, phono3py 4.13 and FourPhonon 1.3, with our own scripts for the force constants", "known_error": "In our test of r²SCAN near 300 K on 44 crystals that are bonded in three dimensions, it lay typically 13% above single crystals' measured values and 50% above polycrystals', and one in ten was off by a factor of 2."}, "notes": ["The conductivity is a mean over directions, for the perfect lattice as it is at 0 K, whether or not that survives to this temperature.", "The force constants were fitted to the forces in 96 randomly displaced supercells, with Born charges found by perturbation theory with r²SCAN.", "The strongest bonds set the cubic forces' share, which says little of a loosely held atom.", "The carriers' medians are weighted by the heat that each mode carries, and that of the free path needn't be the product of the other two. These medians follow whichever modes still carry the heat, so more scattering can raise them.", "Branches are counted from the lowest at each wavevector.", "The phonons' mesh has 3,971 wavevectors, and a listed mode's share of the heat is that of all its equivalent wavevectors together. The modes nearest Γ also stand for the longer waves that the mesh misses, so their shares, and those of the lowest frequencies, depend on the mesh. The four-phonon rates are sampled at random, so the lifetime and share of a mode that is scattered mostly that way can be far off.", "Tunnelling between branches is in the conductivity, and is left out of the shares of the heat and of the medians.", "The grains' walls are taken to scatter every phonon. The values by axis within one grain have the bulk crystal's tunnelling.", "Wavevectors q are in the reciprocal axes of the conventional cell.", "The values leave out spin–orbit coupling.", "The remaining notes are on the crystal's structure and ground state.", "The ground state's two gaps alone don't show whether spin–orbit coupling has inverted the bands."], "caution": "Some of these results are doubtful; see the notes after them.", "values": {"conductivity_W_per_m_K": 17, "conductivity_by_axis_W_per_m_K": {"a": 18, "b": 18, "c": 16}, "isotopically_pure_conductivity_W_per_m_K": 17, "conductivity_in_100_nm_grains_W_per_m_K": 9.3, "conductivity_by_axis_within_one_100_nm_grain_W_per_m_K": {"a": 9.6, "b": 9.6, "c": 8.7}, "frequency_below_which_heat_is_carried_in_100_nm_grains_cm-1": {"50%": 60, "90%": 123}, "percent_of_heat_by_the_lowest_three_branches_in_100_nm_grains": 80, "lattice_thermal_diffusivity_mm2_per_s": 9.2, "isochoric_heat_capacity_MJ_per_m3_K": 1.88, "heat_carriers": {"median_free_path_nm": 77, "median_speed_km_per_s": 2.3, "median_lifetime_ps": 30, "percent_of_heat_capacity_that_carries_half_the_heat": 3.1}, "frequency_below_which_heat_is_carried_cm-1": {"50%": 46, "90%": 100}, "percent_of_heat_by_frequency_cm-1": {"0 to 20": 14, "20 to 40": 28, "40 to 60": 25, "60 to 80": 14, "80 to 100": 9, "100 to 120": 4, "120 to 140": 2, "over 140": 4}, "percent_of_heat_by_branch": {"1": 33, "2": 33, "3": 22, "4": 3, "5": 4, "6": 2, "7 to 12": 3}, "modes_that_carry_the_most_heat": [{"branch": 3, "at": "q = (1/19, 0, 0)", "equivalent_wavevectors": 4, "frequency_cm-1": 19, "speed_km_per_s": 3.9, "lifetime_ps": 330, "percent_of_heat": 2.7}, {"branch": 3, "at": "q = (1/19, 0, 1/11)", "equivalent_wavevectors": 8, "frequency_cm-1": 28, "speed_km_per_s": 4.4, "lifetime_ps": 120, "percent_of_heat": 2.1}, {"branch": 2, "at": "q = (1/19, 0, 1/11)", "equivalent_wavevectors": 8, "frequency_cm-1": 15, "speed_km_per_s": 2.3, "lifetime_ps": 370, "percent_of_heat": 1.8}, {"branch": 3, "at": "q = (1/19, 1/19, 1/11)", "equivalent_wavevectors": 8, "frequency_cm-1": 31, "speed_km_per_s": 4.1, "lifetime_ps": 92, "percent_of_heat": 1.3}, {"branch": 3, "at": "q = (0, 0, 1/11)", "equivalent_wavevectors": 2, "frequency_cm-1": 24, "speed_km_per_s": 5.0, "lifetime_ps": 190, "percent_of_heat": 1.3}, {"branch": 3, "at": "q = (1/19, 1/19, 0)", "equivalent_wavevectors": 4, "frequency_cm-1": 23, "speed_km_per_s": 3.3, "lifetime_ps": 200, "percent_of_heat": 1.0}, {"branch": 2, "at": "q = (2/19, 1/19, 0)", "equivalent_wavevectors": 8, "frequency_cm-1": 20, "speed_km_per_s": 3.0, "lifetime_ps": 150, "percent_of_heat": 1.0}, {"branch": 3, "at": "q = (2/19, 1/19, 1/11)", "equivalent_wavevectors": 16, "frequency_cm-1": 43, "speed_km_per_s": 3.7, "lifetime_ps": 50, "percent_of_heat": 0.9}], "heat_capacity_weighted_anharmonic_linewidth_percent_of_frequency": 0.79, "cubic_forces_at_classical_thermal_displacements_percent_of_harmonic": 20, "four_phonon_percent_of_heat_carrying_phonons_scattering": 16, "tunnelling_percent_of_conductivity": 1}, "structure": {"cell": {"a": 3.669, "c": 6.432}, "sites": [["Pt", "2c", 0, 0.5, 0], ["Se", "2e", 0, 0, 0.25]], "relaxed_in": "r²SCAN", "starting_structure": "a calculated one, made by putting other elements into a structure from the Materials Project or the Crystallography Open Database and relaxing it with the learned potential PET-OMat"}, "ground_state": {"method": "r²SCAN", "program": "dft", "energy_above_hull_meV_per_atom": 17, "magnetic_order": "none"}, "notes_on_the_results": {"notes": ["The conductivity would be 22% higher without four-phonon scattering, and 3% lower in the relaxation-time approximation.", "Our own correction for the longest sound waves, which phono3py's mesh samples poorly, gives 6% of the conductivity.", "By the fitted force constants, the lowest optical mode at Γ is 92 cm⁻¹, moving the atoms mostly perpendicular to c, with 95% of its kinetic energy on Pt; and the lowest mode of the waves that double the cell, at Z, is 26 cm⁻¹, moving the atoms mostly perpendicular to c, with 59% of its kinetic energy on Pt and 41% on Se. Under 40 cm⁻¹ the fit can be off by tens of cm⁻¹, and can hide a weak instability.", "A separate calculation of its harmonic spectrum, by frozen waves, found no imaginary mode at its own wavevectors.", "The remaining notes are on the crystal's structure and ground state.", "In r²SCAN, a gap as narrow as this crystal's is often half the real one, or less."]}, "run_times": {"this_property": ["Drawing of randomly displaced supercells: 1 s on 4 vCPUs (AMD EPYC).", "r²SCAN single point, 90 runs: from 13 s (20 atoms, 36 k-points) to 89 s (32 atoms, 100 k-points) on 16 vCPUs, summing to 42 min.", "r²SCAN single point, 10 runs (16 atoms, 48 k-points): 28 to 37 s each on 4 vCPUs (AMD EPYC), summing to 5.6 min.", "r²SCAN DFPT permittivity and Born charges with their ground state (4 atoms, 392 k-points, further k-points of its own for the field's response): 71 s on 4 vCPUs (AMD EPYC).", "phono3py and FourPhonon, phonon Boltzmann transport with three-phonon scattering and randomly sampled four-phonon processes, after a fit of force constants to given forces (4 atoms, 3,971 three-phonon q-points): 3.1 min on 16 vCPUs (AMD EPYC).", "Together these used 13 vCPU-hours."]}}